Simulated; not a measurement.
{"formula": "Ti3O5(OH)2", "space_group": "C2/m", "property": "relaxed structure and ground state", "method": {"name": "rVV10", "program": "VASP 6.6.1", "in_general": "The crystal is relaxed with density functional theory in VASP, a plane-wave PAW code, using rVV10, a nonlocal van der Waals functional, with spin. DFT starts from a learned potential's guess (PET-MAD or PET-OMat) where that lies near the starting structure, and from the starting structure too where the guess goes far. A few collinear magnetic orders are tried wherever a moment survives, and the relaxation keeps the starting symmetry unless such an order lowers it. All this is at 0 K, for perfectly ordered crystals, without zero-point energy, spin–orbit coupling or a Hubbard U. VASP gives the energies, forces and stresses, and our own optimiser moves the atoms and the cell, with the stress corrected for the finite cutoff."}, "structure": {"cell": {"a": 15.942, "b": 3.759, "c": 9.551, "beta": 98.31}, "sites": [["Ti", "4i", 0.1223, 0, 0.3498], ["Ti", "4i", 0.1729, 0, 0.0165], ["Ti", "4i", 0.2281, 0, 0.7157], ["O", "4i", 0.0123, 0, 0.3582], ["O", "4i", 0.0776, 0, 0.1166], ["O", "4i", 0.1321, 0, 0.8321], ["O", "4i", 0.1685, 0, 0.5454], ["O", "4i", 0.2397, 0, 0.2446], ["O", "4i", 0.2939, 0, 0.9548], ["O", "4i", 0.3467, 0, 0.6687], ["H", "4i", 0.016, 0, 0.1025], ["H", "4i", 0.0444, 0, 0.7001]], "relaxed_in": "rVV10", "starting_structure": "a calculated one from the Materials Project", "before_relaxation": {"space_group": "C2/m", "cell": {"a": 16.74, "b": 3.778, "c": 9.507, "beta": 100.28}, "sites": [["Ti", "4i", 0.1271, 0, 0.3397], ["Ti", "4i", 0.1771, 0, 0.007], ["Ti", "4i", 0.2311, 0, 0.7113], ["O", "4i", 0.0217, 0, 0.3448], ["O", "4i", 0.0868, 0, 0.1059], ["O", "4i", 0.1393, 0, 0.8204], ["O", "4i", 0.1746, 0, 0.5368], ["O", "4i", 0.2386, 0, 0.2476], ["O", "4i", 0.2925, 0, 0.9601], ["O", "4i", 0.3452, 0, 0.6755], ["H", "4i", 0.0282, 0, 0.0948], ["H", "4i", 0.037, 0, 0.6942]]}}, "values": {"volume_Å3_per_atom": 11.8, "density_g_per_cm3": 3.02, "formation_energy_eV_per_atom": -2.62, "band_gap_eV": 3.02, "least_direct_gap_eV": 3.06, "magnetic_order": "none"}, "notes_on_the_results": {"notes": ["Relaxed Ti₃O₅(OH)₂: space group C2/m, 24 atoms in the primitive cell, 11.80 Å³ per atom, 3.02 g/cm³", "Neighbours: Ti1 has 6 O (4 at 1.77 to 1.96 and 2 at 2.24 to 2.25 Å) [TiO₆ octahedron, uneven bonds, angles 74 to 106°]. Ti2 has 6 O at 1.79 to 2.28 Å [TiO₆ octahedron, uneven bonds, angles 78 to 107°]. Ti3 has 6 O (5 at 1.76 to 2.02 and 1 at 2.37 Å) [TiO₆ octahedron, uneven bonds, angles 75 to 106°]. O1 has 1 H at 0.99 Å and 1 Ti at 1.77 Å. O2 has 1 H at 0.97 Å and 2 Ti at 1.91 and 2.24 Å (Ti–O–Ti 110°). O3 has 1 H at 1.74 Å on another atom and 2 Ti at 1.79 and 2.02 Å (Ti–O–Ti 110°). O4 has 2 Ti at 1.76 and 1.91 Å (170° apart). O5 has 4 Ti (2 at 1.97, 1 at 2.25 and 1 at 2.28 Å, the nearest two 145° apart). O6 has 4 Ti (2 at 1.96, 1 at 2.10 and 1 at 2.37 Å). O7 has 3 Ti (2 at 1.96 and 1 at 2.01 Å). H1 has 1 O at 0.97 Å, and faces 1 O at 2.39 Å (O–H···O 128°). H2 has 1 O at 0.99 Å, and faces 1 O at 1.74 Å (O–H···O 168°). The shortest Ti–Ti distance is 3.12 Å.", "The strongest bonds, judged by their lengths, form layers, and the shortest contact between those is O–H at 1.74 Å. Between atoms other than H it is O–O at 2.72 Å.", "DFT ends in this structure both from the starting structure and from a learned potential's guess.", "Formation energy: −2.620 eV per atom, from hcp Ti (space group P6_3/mmc), O₂ molecules and H₂ molecules.", "Magnetism: no moments survive from a start with parallel spins.", "Band gap (rVV10): 3.02 eV, indirect, from a point near k = (0.27, 0.13, 0.29) to the zone-boundary point k = (1, 0, 0). The least direct gap is 3.06 eV, at a point near k = (0.26, 0, 0.26). Here k is in the reciprocal axes of the conventional cell."]}, "run_times": {"this_calculation": ["VASP, rVV10 single point, 2 runs (24 atoms, 25 k-points, spin-polarised, light settings): 75 s to 1.9 min each on 32 vCPUs.", "The learned potential PET-OMat, finite-difference Hessian to precondition DFT's relaxation, 3 runs (24 atoms): 10 to 13 s each on 4 vCPUs, summing to 34 s.", "VASP, rVV10 relaxation, 3 runs (24 atoms): from 5.5 min (15 k-points, 8 steps) to 13 min (25 k-points, 7 steps) on 32 vCPUs, summing to 26 min.", "VASP, rVV10 single point with band energies (24 atoms, 36 k-points, bands at 148 k-points): 9.1 min on 32 vCPUs (Intel Xeon).", "Together these used 20 vCPU-hours."]}}